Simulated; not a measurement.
{"formula": "Sb2OTe2", "space_group": "C2/m", "property": "point defect", "of": {"defect": "O vacancy"}, "method": {"name": "HSE06 supercell at one k-point, with the atoms held where r²SCAN+rVV10 left them after a search in PBEsol, and corrected for its size", "program": "VASP 6.6.1, with our DFT code for the band gap and the permittivities, and pydefect 0.10.1 for the correction", "known_error": "Seven anion vacancies' levels were 0.5 eV from measured ones on average."}, "notes": ["The remaining notes are on the crystal's structure and ground state.", "The ground state's two gaps alone don't show whether spin–orbit coupling has inverted the bands.", "Without spin–orbit coupling, a narrow gap in r²SCAN+rVV10 of a compound of Sb, Te, Hg or Tl can be too wide as well as too narrow."], "caution": "Some of these results are doubtful; see the notes after them.", "values": {"host_band_gap_eV": 0.41}, "structure": {"cell": {"a": 12.039, "b": 4.227, "c": 11.207, "beta": 103.61}, "sites": [["Sb", "4i", 0.1138, 0, 0.3781], ["Sb", "4i", 0.2087, 0, 0.8801], ["O", "4i", 0.2591, 0, 0.0641], ["Te", "4i", 0.351, 0, 0.4078], ["Te", "4i", 0.4268, 0, 0.8213]], "relaxed_in": "r²SCAN+rVV10", "starting_structure": "a guess, made by putting other elements into another crystal's structure, and relaxing or resizing it with learned potentials"}, "ground_state": {"method": "r²SCAN+rVV10", "program": "our DFT code", "energy_above_hull_meV_per_atom": 50, "magnetic_order": "none"}, "notes_on_the_results": {"notes": ["Charges from +2 to 0 were calculated, in a supercell of 50 atoms whose images lie 11.2 Å apart. There, at one mean-value k-point, away from Γ, VASP relaxed seven defect structures with PBEsol, and then, with r²SCAN+rVV10, the best at each charge that the defect held. A relaxation stops, often at its first step in the second functional, once it is predicted to gain under 4 meV more in the first or 8 meV in the second, and that gain is counted. One that runs out of steps may have up to 50 meV left. The size correction (after Kumagai and Oba) uses a static permittivity taken as 13 to over 200 by axis. In our DFT code's perturbation theory with r²SCAN a polar vibration is too near zero in frequency to fix the permittivity, and that vibration is taken as real and very soft. That functional gives this crystal a direct gap of only 0.31 eV, so the permittivity is a rough one, from a coarse k-mesh that avoids the points of high symmetry.", "VASP then ran HSE06 on three of the defect's structures and on the perfect cell, with the atoms held. Those are the states that were stable in r²SCAN or might become so, and the hybrid hasn't tested any other charge. The valence-band top is the perfect cell's highest level, moved by r²SCAN's step from its k-point to the true top, and the gap of 0.4 eV is HSE06's by our DFT code. These values leave out spin–orbit coupling, which narrows the ground state's gap by 0.03 eV.", "As the Fermi level rises through the gap, the defect's charge seems to go from +2 to +1, then 0. (+2/+1) isn't settled: at a charge of +1, not every starting structure settled in the search for a distortion that traps its electron. (+1/0) isn't settled: at a charge of +1, not every starting structure settled in the search for a distortion that traps its electron. It isn't known whether the defect can turn negative.", "Counting from the valence-band top, the study from r²SCAN+rVV10's energies, in the same gap, has (+2/+1) not settled; (+1/0) not settled. Not all of that study's levels are settled.", "At a charge of +2, its 3 nearest Sb (at first 2.01 to 2.21 Å away) move by 0.2 to 0.5 Å outwards.", "These further numbers aren't settled. By HSE06's own states, at +2, +1 and 0, the metastable (+1/0) lies 0.02 eV below the conduction-band bottom, and (+2/+1) lies 0.19 eV inside the conduction band."]}, "run_times": {"this_property": ["Our DFT code, r²SCAN single point, 2 runs (10 atoms): 10 s (36 k-points) and 22 s (150 k-points) on 4 vCPUs (AMD EPYC).", "Our DFT code, r²SCAN single point with band energies, 2 runs (10 atoms, 96 k-points): 9 s (bands at 51 k-points) and 17 s (bands at 159 k-points) on 16 vCPUs (AMD EPYC).", "Our DFT code, r²SCAN single point with band energies (10 atoms, 96 k-points, bands at 4 k-points): 24 s on 4 vCPUs (Intel Xeon).", "Our DFT code, HSE06 single point with band energies, 4 runs (10 atoms, 81 k-points): from 2.4 min (bands at 1 k-point) to 9.2 min (bands at 8 k-points) on 16 vCPUs, summing to 21 min.", "Our DFT code, r²SCAN DFPT permittivity and Born charges with their ground state (10 atoms, 30 k-points): 2.1 min on 16 vCPUs (Intel Xeon).", "Our DFT code, r²SCAN DFPT Γ-point phonons with their ground state (10 atoms, 30 k-points): 7.8 min on 16 vCPUs (Intel Xeon).", "pydefect, finite-size charge corrections, 8 runs: 2 to 5 s each on 4 vCPUs, summing to 26 s.", "Its runs, timed or not, include those on the perfect crystal, and the semilocal search for the defect's structures."]}}